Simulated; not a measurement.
{"property": "migration barrier, by several methods", "host": "Al2O3", "host_structure": "θ-phase", "defect": "interstitial Ru", "charge": 1, "unpaired_electrons": 1, "definition": "The highest point of the lowest path that was found on which the guest can travel without end in at least one direction, counted from the defect's lowest form (a form is a relaxed local minimum), at a fixed charge and spin. As for diffusion in equilibrium, the path needn't pass through that form, though a guest that starts there has to get out of it first. The guest may take a host atom's site while that atom stays beside it (within 3.3 Å for the lowest form, unless the path has a lower one, and about 4.7 Å on the way, or 0.3 Å more in the larger cell). It leaves out the energy to form the defect, and any trapping at others. That path is r²SCAN's, for travel along [0 1 0]. A rough first look in r²SCAN tried the charges +4, +3, +2 and +1. This one was taken as the lowest of those over part of the gap. It needn't be the stable one at a given Fermi level.", "in_every_method": "The structures are r²SCAN's, in fixed supercells on the host's r²SCAN lattice, and the other methods' values are at those. A method shares the doubts of those that it builds on. There is no zero-point, thermal or spin–orbit term, and the two functionals have no added dispersion term. The number of unpaired electrons is held. A charged cell has a uniform background, and no correction, which would nearly cancel in a barrier.", "check_against_measurements": "The only measured barriers of interstitials in oxides were of H, Li and He in TiO₂, SnO₂ and In₂O₃. The methods agreed far better with each other than with those. The search can miss a lower form or path, which no later method would mend, and a measured barrier can include trapping or be along a harder direction.", "methods": [{"method": "r²SCAN", "program": "dft", "how": "Plane-wave PAW DFT, on the host's r²SCAN lattice, with the supercell fixed and all atoms free. Forms were relaxed from many starts and joined by climbing-image elastic bands, in r²SCAN at 420 eV, in 100 sites with one mean-value k-point. The search then went on from its low forms and hops in 240 sites with the Γ point. In all it took 201 relaxations and 153 bands in r²SCAN. r²SCAN's barrier is from single points on the deciding structures, at 520 eV with one mean-value k-point. Those runs were made earlier, and aren't among the times below.", "known_error": "It missed 5 measured barriers in oxides by 0.42 eV on average (at worst 1.16 too low).", "barrier_eV": 0.5}, {"method": "HSE06", "program": "dft", "how": "r²SCAN's value, plus the change from r²SCAN to HSE06 in self-consistent single points, in 100 sites at 520 eV with one mean-value k-point.", "known_error": "It missed 5 measured barriers in oxides by 0.44 eV on average (at worst 1.17 too low).", "barrier_eV": 0.57}, {"method": "RPA+ on r²SCAN's orbitals", "program": "dft", "how": "r²SCAN's value, plus the change from r²SCAN to exact exchange with random-phase correlation and a local short-range correction, evaluated once on r²SCAN's orbitals. That is for the whole cell of 100 sites at 500 eV, without the cores' correlation, at the one k-point (½, ½, 0).", "known_error": "It missed 5 measured barriers in oxides by 0.47 eV on average (at worst 1.16 too low). Another k-point moved its change by up to 0.24 eV in a test with a small gap, and by 0.03 or less in four others.", "barrier_eV": 0.73, "each_run_with_its_scf": ["13.8 minutes on 32 vCPUs, with 23 GiB", "14.7 minutes on 32 vCPUs, with 23 GiB"]}, {"method": "RPA+ on HSE06's orbitals", "program": "dft", "how": "HSE06's value, plus the change from HSE06 to exact exchange with random-phase correlation and a local short-range correction, evaluated once on HSE06's orbitals. That is for the whole cell of 100 sites at 500 eV, without the cores' correlation, at the one k-point (½, ½, 0).", "known_error": "It missed 5 measured barriers in oxides by 0.47 eV on average (at worst 1.16 too low). Other k-points moved its change by up to 0.05 eV in five hops in Si and Ge.", "barrier_eV": 0.69, "each_run_with_its_scf": ["21.6 minutes on 32 vCPUs, with 37 GiB", "21.4 minutes on 32 vCPUs, with 37 GiB"]}, {"method": "CCSD(T) embedded in RPA+", "program": "dft", "how": "The value in RPA+ on HSE06's orbitals, plus the change when coupled cluster with singles, doubles and perturbative triples replaces it for 39 electrons on and around 1 Ru and 3 O, in the same cell and at the same k-point. It keeps about 8 to 11 virtual natural orbitals for each occupied one, with an MP2 correction for more. The rest of the crystal stays in RPA+.", "known_error": "It missed 5 measured barriers in oxides by 0.46 eV on average (at worst 1.13 too low). A larger region or more virtual orbitals moved it by up to 0.03 eV in five simple closed-shell hops.", "doubts": ["Some of these results are doubtful; see the notes after them."], "barrier_eV": 0.69, "each_run_with_its_scf_and_rpa": ["46.6 minutes on 32 vCPUs, with 39 GiB", "39.6 minutes on 32 vCPUs, with 39 GiB"], "notes_on_the_results": {"doubts": ["The program warned of embedding_open_shell_cut, as given below."]}}], "warnings_in_those_runs": {"correlation_precision": "With these settings, the correlated method runs partly below double precision.", "embedding_open_shell_cut": "Energy differences, such as spin gaps, can be wrong by several tenths of an eV."}, "structures": {"about": "r²SCAN's places in the smaller cell, in Å, of the atoms near the change, at the minimum and then at the saddle, where like atoms are paired by nearness. The saddle needn't lie beside the minimum, so the arrows needn't show a single hop, and an atom's periodic image may be nearer to the guest than the place that is shown. A star marks CCSD(T)'s region.", "unit_cell_ang": [[11.807, 0.0, 0.0], [0.0, 2.909, 0.0], [-1.365, 0.0, 5.451]], "supercell_ang": [[4.539, -7.273, 5.451], [-4.539, -7.273, -5.451], [2.729, 0.0, -10.903]], "atoms": ["Ru* 0.00 0.00 0.00 → -0.08 0.62 0.04", "O* 1.70 0.85 -0.63 → 1.74 0.74 -0.63", "O* -1.70 -0.84 0.63 → -1.53 -0.72 0.62", "O* -1.20 1.99 0.56 → -1.43 2.12 0.61", "Al 1.84 0.78 1.22 → 1.86 0.74 1.30", "Al -1.84 -0.78 -1.22 → -1.73 -0.73 -1.20", "O 1.19 -1.99 -0.56 → 1.24 -2.13 -0.60", "O 0.35 0.68 2.35 → 0.36 0.72 2.42", "O -0.35 -0.68 -2.34 → -0.31 -0.72 -2.35", "Al -1.62 2.11 -1.16 → -1.70 2.16 -1.18", "Al -1.73 0.69 1.86 → -1.80 0.72 1.93", "Al 1.72 -0.69 -1.85 → 1.66 -0.78 -1.83", "O -0.28 2.16 -2.34 → -0.30 2.16 -2.34", "Al 1.62 -2.11 1.16 → 1.61 -2.17 1.12", "O -2.66 0.73 -1.47 → -2.66 0.73 -1.48", "Al 1.62 2.27 -1.77 → 1.64 2.24 -1.80", "O 2.66 -0.73 1.47 → 2.63 -0.79 1.47", "O 0.28 -2.16 2.34 → 0.28 -2.13 2.32"]}, "run_times": ["r²SCAN single point, in the DFT code, 2 runs (101 atoms): 14 to 15 s each on 16 vCPUs (AMD EPYC).", "HSE06 single point, in the DFT code, 2 runs (101 atoms): 69 to 115 s each on 16 vCPUs (AMD EPYC).", "RPA+ single point on r²SCAN's orbitals, in the DFT code, 2 runs (101 atoms): 826 to 885 s each on 32 vCPUs (AMD EPYC).", "RPA+ single point on HSE06's orbitals, in the DFT code, 2 runs (101 atoms): 1,287 to 1,297 s each on 32 vCPUs (AMD EPYC).", "CCSD(T) within RPA+ single point on HSE06's orbitals, in the DFT code, 2 runs (101 atoms): 2,381 to 2,799 s each on 32 vCPUs (AMD EPYC)."]}